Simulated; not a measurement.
{"formula": "BaYF5", "space_group": "C2/c", "property": "band gap under pressure", "method": {"name": "r²SCAN, from cells of slightly less and more volume with the shape and atoms relaxed, at 0 K", "program": "dft", "known_error": "In our tests of r²SCAN on nine mostly stiff crystals without moments, the gap's dE/d ln V was on average 1.0 eV from the measured one and its dE/dP 7 meV per GPa, though a soft crystal's error per GPa can be many times that."}, "notes": ["The remaining notes are on the crystal's structure and ground state.", "The gap of a halide in r²SCAN is typically 25 to 35% too narrow, by our tests."], "caution": "Some of these results are doubtful; see the notes after them.", "structure": {"cell": {"a": 4.424, "b": 16.165, "c": 5.865, "beta": 92.67}, "sites": [["Ba", "4e", 0, 0.1726, 0.25], ["Y", "4e", 0, 0.4262, 0.25], ["F", "4e", 0, 0.882, 0.25], ["F", "8f", 0.0112, 0.3162, 0.011], ["F", "8f", 0.227, 0.4655, 0.5934]], "relaxed_in": "r²SCAN", "starting_structure": "a calculated one from the Materials Project"}, "values": {"gap_slope_with_pressure_meV_per_GPa": null, "gap_slope_with_log_volume_eV": null, "least_direct_gap_slope_with_log_volume_eV": -3.35, "hydrostatic_bulk_modulus_GPa": 77.2}, "ground_state": {"method": "r²SCAN", "program": "dft", "energy_above_hull_meV_per_atom": 8, "band_gap_eV": 8.16, "magnetic_order": "none"}, "notes_on_the_results": {"notes": ["With 2% less and more volume (steps of 0.02 in ln V), and the shape and atoms relaxed, the pressure changes by +1.61 and −1.47 GPa, which is a bulk modulus of 77.2 GPa. Each 1% of volume changes a by 0.24%, b by 0.35% and c by 0.42%, and the angles too.", "The r²SCAN gap changes by +38 meV when squeezed and by −70 meV when stretched. Those make no single slope, as the bottom of the conduction bands moves to another k-point when squeezed. The squeezed side alone gives a dE/d ln V of −1.90 eV and the stretched side −3.52, and neither counts as a result.", "The least direct gap changes by +64 meV when squeezed and by −70 meV when stretched, so its dE/d ln V is −3.35 eV and its dE/dP is 43.4 meV per GPa.", "The remaining notes are on the crystal's structure and ground state.", "Learned potentials relaxed some other structures of this formula and put them higher, and DFT didn't calculate them, so one may still be lower."]}, "run_times": {"this_property": ["r²SCAN relaxation in a fixed cell, 7 runs (14 atoms, 216 k-points): from 11 s (1 step) to 23 s (5 steps) on 16 vCPUs (AMD EPYC), summing to 2.2 min.", "r²SCAN single point with band energies (14 atoms, 48 k-points, bands at 65 k-points): 8 s on 16 vCPUs (AMD EPYC).", "r²SCAN single point with band energies, 2 runs (14 atoms, 40 k-points, bands at 64 k-points): 17 to 20 s each on 4 vCPUs (AMD EPYC).", "Together these used 39 vCPU-minutes."]}}